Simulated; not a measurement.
{"formula": "Ba2Cu2Cd2S5", "space_group": "C2/m", "property": "lattice thermal conductivity", "of": {"temperature_K": 300}, "method": {"name": "the phonons' Boltzmann equation with three-phonon, four-phonon and isotope scattering, and wave-like tunnelling between branches, on forces from r²SCAN", "program": "The DFT code, phono3py 4.13 and FourPhonon 1.3, with our own scripts for the force constants", "known_error": "In our test of r²SCAN near 300 K on 44 crystals that are bonded in three dimensions, it lay typically 13% above single crystals' measured values and 50% above polycrystals', and one in ten was off by a factor of 2."}, "notes": ["The crystal is taken as perfectly ordered, and any mixing of its elements on one kind of site, as in a solid solution, would usually lower the conductivity, and greatly if their masses differ widely.", "The conductivity is a mean over directions, for the perfect lattice as it is at 0 K, whether or not that survives to this temperature.", "The force constants were fitted to the forces in 128 randomly displaced supercells, with Born charges found by perturbation theory with r²SCAN.", "The strongest bonds set the cubic forces' share, which says little of a loosely held atom.", "The carriers' medians are weighted by the heat that each mode carries, and that of the free path needn't be the product of the other two. These medians follow whichever modes still carry the heat, so more scattering can raise them.", "The carriers' speed along a direction is only its part that way, and the figures that name no direction are of the mean.", "Branches are counted from the lowest at each wavevector.", "The phonons' mesh has 1,050 wavevectors, and a listed mode's share of the heat is that of all its equivalent wavevectors together. The modes nearest Γ also stand for the longer waves that the mesh misses, so their shares, and those of the lowest frequencies, depend on the mesh.", "Tunnelling between branches is in the conductivity, and is left out of the shares of the heat and of the medians.", "Wavevectors q are in the reciprocal axes of the conventional cell.", "The remaining notes are on the crystal's structure and ground state.", "r²SCAN puts Cu's and Ag's filled d levels too high, so such a compound's gap is typically 0.6 to 1.1 eV too narrow, and can close."], "values": {"conductivity_W_per_m_K": 1.6, "conductivity_by_axis_W_per_m_K": {"a": 1.1, "b": 2.6, "c": 0.93}, "isotopically_pure_conductivity_W_per_m_K": 1.6, "conductivity_in_100_nm_grains_W_per_m_K": 1.2, "conductivity_by_axis_within_one_100_nm_grain_W_per_m_K": {"a": 0.84, "b": 2.2, "c": 0.76}, "frequency_below_which_heat_is_carried_in_100_nm_grains_cm-1": {"50%": 52, "90%": 100}, "percent_of_heat_by_the_lowest_three_branches_in_100_nm_grains": 49, "lattice_thermal_diffusivity_mm2_per_s": 0.92, "isochoric_heat_capacity_MJ_per_m3_K": 1.69, "heat_carriers": {"median_free_path_nm": 14, "median_speed_km_per_s": 1.8, "median_lifetime_ps": 7.7, "percent_of_heat_capacity_that_carries_half_the_heat": 1.3}, "heat_carriers_along_the_best_direction": {"median_speed_km_per_s": 1.4, "median_lifetime_ps": 6.2, "percent_of_heat_capacity_that_carries_half_the_heat": 1.5}, "heat_carriers_along_the_worst_direction": {"median_speed_km_per_s": 1.2, "median_lifetime_ps": 9.4, "percent_of_heat_capacity_that_carries_half_the_heat": 0.48}, "frequency_below_which_heat_is_carried_cm-1": {"50%": 41, "90%": 93}, "percent_of_heat_by_frequency_cm-1": {"0 to 20": 17, "20 to 40": 31, "40 to 60": 22, "60 to 80": 17, "80 to 100": 6, "100 to 120": 3, "over 120": 5}, "percent_of_heat_by_branch": {"1": 16, "2": 23, "3": 18, "4": 5, "5": 9, "6": 6, "7 to 33": 24}, "modes_that_carry_the_most_heat": [{"branch": 3, "at": "q = (0, 1/15, 0)", "equivalent_wavevectors": 2, "frequency_cm-1": 26, "speed_km_per_s": 4.6, "lifetime_ps": 36, "percent_of_heat": 3.3}, {"branch": 3, "at": "q = (1/5, 1/15, 0)", "equivalent_wavevectors": 4, "frequency_cm-1": 32, "speed_km_per_s": 4.0, "lifetime_ps": 17, "percent_of_heat": 1.9}, {"branch": 3, "at": "q = (1/5, 1/15, −1/7)", "equivalent_wavevectors": 4, "frequency_cm-1": 32, "speed_km_per_s": 4.1, "lifetime_ps": 15, "percent_of_heat": 1.8}, {"branch": 3, "at": "q = (0, 1/15, 1/7)", "equivalent_wavevectors": 4, "frequency_cm-1": 31, "speed_km_per_s": 3.9, "lifetime_ps": 15, "percent_of_heat": 1.6}, {"branch": 3, "at": "q = (1/5, 0, 0)", "equivalent_wavevectors": 2, "frequency_cm-1": 18, "speed_km_per_s": 3.6, "lifetime_ps": 32, "percent_of_heat": 1.6}, {"branch": 2, "at": "q = (1/5, 0, 0)", "equivalent_wavevectors": 2, "frequency_cm-1": 12, "speed_km_per_s": 2.3, "lifetime_ps": 65, "percent_of_heat": 1.3}, {"branch": 2, "at": "q = (0, 1/15, 0)", "equivalent_wavevectors": 2, "frequency_cm-1": 13, "speed_km_per_s": 2.5, "lifetime_ps": 48, "percent_of_heat": 1.3}, {"branch": 1, "at": "q = (1/5, 1/15, −1/7)", "equivalent_wavevectors": 4, "frequency_cm-1": 16, "speed_km_per_s": 2.1, "lifetime_ps": 40, "percent_of_heat": 1.2}], "heat_capacity_weighted_anharmonic_linewidth_percent_of_frequency": 3.6, "cubic_forces_at_classical_thermal_displacements_percent_of_harmonic": 25, "four_phonon_percent_of_heat_carrying_phonons_scattering": 15, "tunnelling_percent_of_conductivity": 9}, "structure": {"cell": {"a": 14.717, "b": 4.102, "c": 9.204, "beta": 113.58}, "sites": [["Ba", "4i", 0.3298, 0, 0.8038], ["Cu", "4i", 0.3759, 0, 0.4533], ["Cd", "4i", 0.0503, 0, 0.7572], ["S", "2a", 0, 0, 0], ["S", "4i", 0.1285, 0, 0.4409], ["S", "4i", 0.3369, 0, 0.1852]], "relaxed_in": "r²SCAN", "starting_structure": "a calculated one from the Open Quantum Materials Database"}, "ground_state": {"method": "r²SCAN", "program": "dft", "energy_above_hull_meV_per_atom": 9, "magnetic_order": "none"}, "notes_on_the_results": {"notes": ["The conductivity would be 18% higher without four-phonon scattering, and 3% lower in the relaxation-time approximation.", "Our own correction for the longest sound waves, which phono3py's mesh samples poorly, gives 10% of the conductivity.", "The grains' walls are taken to scatter every phonon. The conductivity in grains includes 0.15 W/(m K) of tunnelling, which was calculated again with the walls' scattering added to the modes' widths. The values by axis within one grain include tunnelling.", "Tunnelling isn't calculated again for the mean values without four-phonon scattering and with one isotope of each element, but is held at 0.15 W/(m K).", "By the fitted force constants, the lowest optical mode at Γ is 42 cm⁻¹, with 33% of its kinetic energy on Ba, 33% on Cu, 20% on Cd and 14% on S; and the lowest mode of the waves that double the cell, at q = (0, 0, 1/2), is 32 cm⁻¹, moving the atoms mostly along a, with 41% of its kinetic energy on Ba, 40% on Cd and 17% on S. Under 40 cm⁻¹ the fit can be off by tens of cm⁻¹, and can hide a weak instability. A mode can be low because its atoms are heavy, so these shares needn't show which atom is held most loosely.", "A separate calculation of its harmonic spectrum, by frozen waves, found no imaginary mode at its own wavevectors."]}, "run_times": {"this_property": ["Drawing of randomly displaced supercells: 1 s on 4 vCPUs (AMD EPYC).", "r²SCAN single point, 110 runs: from 8 s (33 atoms, 12 k-points) to 32 s (55 atoms, 18 k-points) on 16 vCPUs (AMD EPYC), summing to 25 min.", "r²SCAN single point, 22 runs (33 atoms): from 19 s (8 k-points) to 30 s (2×2×2 k-mesh) on 4 vCPUs (AMD EPYC), summing to 8.8 min.", "r²SCAN DFPT permittivity and Born charges with their ground state (11 atoms, 108 k-points, further k-points of its own for the field's response): 46 s on 16 vCPUs (AMD EPYC).", "phono3py and FourPhonon, phonon Boltzmann transport with three-phonon scattering and randomly sampled four-phonon processes, after a fit of force constants to given forces (11 atoms, 1,050 three-phonon q-points): 5.3 min on 16 vCPUs (Intel Xeon).", "Together these used 9.0 vCPU-hours."]}}